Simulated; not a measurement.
{"formula": "Ta4AlC2", "space_group": "Cmcm", "property": "electric field gradients and quadrupole couplings", "method": {"name": "r²SCAN", "program": "dft", "known_error": "In our tests on 74 crystals, 83 quadrupole couplings of various elements lay typically 10% from the measured ones, and within 25% four times in five, though small ones can be far off."}, "notes": ["The gradients are for atoms at rest. Vzz is the tensor's principal value of largest size. A coupling is the size of eQVzz/h, for the isotope's tabulated quadrupole moment Q (Stone, IAEA, INDC(NDS)-0833, 2021). A site's number counts its element's sites in the structure's order.", "Spin–orbit coupling is left out, which can move the gradients at and beside Ta. In our tests it moved some heavy elements' by next to nothing, and Bi's in Bi₂Se₃ by over half."], "caution": "Some of these results are doubtful; see the notes after them.", "values": {"sites": {"Ta1": {"Vzz_1e21_V_per_m2": 22.0, "asymmetry": 0.43, "isotope": "181Ta", "quadrupole_coupling_size_MHz": 1686, "highest_NQR_line_MHz": 354}, "Ta2": {"Vzz_1e21_V_per_m2": 22.7, "asymmetry": 0.78, "isotope": "181Ta", "quadrupole_coupling_size_MHz": 1743, "highest_NQR_line_MHz": 349}, "Ta3": {"Vzz_1e21_V_per_m2": -18.3, "asymmetry": 0.64, "isotope": "181Ta", "quadrupole_coupling_size_MHz": 1405, "highest_NQR_line_MHz": 288}, "Al": {"Vzz_1e21_V_per_m2": -0.53, "asymmetry": 0.08, "Vzz_axis": "along b", "isotope": "27Al", "quadrupole_coupling_size_MHz": 1.89, "highest_NQR_line_MHz": 0.566}, "C": {"Vzz_1e21_V_per_m2": -0.75, "asymmetry": 0.34}}}, "structure": {"cell": {"a": 3.259, "b": 10.555, "c": 11.223}, "sites": [["Ta", "4a", 0, 0, 0], ["Ta", "4c", 0, 0.4132, 0.25], ["Ta", "8f", 0, 0.2643, 0.608], ["Al", "4c", 0, 0.1055, 0.25], ["C", "8f", 0, 0.3636, 0.0608]], "relaxed_in": "r²SCAN", "starting_structure": "a calculated one from the Alexandria database"}, "ground_state": {"method": "r²SCAN", "program": "dft", "energy_above_hull_meV_per_atom": 113, "magnetic_order": "none"}, "notes_on_the_results": {"notes": ["By Löwdin's projections, Al's p orbital along the axis of Vzz holds 0.86 electrons, and the two across it 0.85 each on average. These counts move charge from anions to cations, so they compare only between sites with like neighbours, and to about 0.03 electron. In our tests an imbalance of under 0.2 electron followed the gradient poorly.", "At Ta1, Ta2, Ta3 and C, a coarser mesh of k-points may change the gradient by up to a quarter, or by 0.04 × 10²¹ V/m² where it is small."]}, "run_times": {"this_property": ["r²SCAN single point with electric field gradients, 2 runs (14 atoms): 10 s (450 k-points) and 15 s (960 k-points) on 16 vCPUs (AMD EPYC).", "r²SCAN single point (14 atoms, 450 k-points): 11 s on 16 vCPUs (AMD EPYC).", "Together these used 9.6 vCPU-minutes."]}}